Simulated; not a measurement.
{"material": "amorphous SiO₂/largely crystalline HfO₂ with an oxide layer of 75% Ba and 25% Gd", "family": "dipole layers between amorphous silica and largely crystalline hafnia", "design": {"dopant": "Gd", "codopant": "Ba", "share": 75}, "added_cations_1e14_per_cm2": {"Ba": 5.44, "Gd": 1.81}, "method": "Learned potentials made this structure. NEP89 quenched the two films, and PET-MAD relaxed them, and then, with every mass set to 25 u, melted the middle of the stack at 5000 K, held it at 3200 K for 4.5 ps, cooled it to 1400 K in 9 ps and then to 100 K, and relaxed it. r²SCAN in VASP at 420 eV (PAW, Γ point, dipole correction) then relaxed it for up to 12 steps, towards 0.12 eV/Å. Atoms tagged 0 stayed where the potentials put them, and those tagged 2 moved as one body. A threshold shift is the vacuum step of a blank, which is the same stack with a layer of HfO₂, less this stack's. The learned potential is poor for open 4f shells, so it melted Y in place of Gd, and only the DFT relaxation tells the two apart. There Gd is trivalent, with its 4f electrons held in the core, so their levels are left out of the gap. Our DFT code has no PAW file of Eu, Gd or Yb with 4f in the core, so VASP calculated these cells. The undoped ones are our DFT code's.", "check_against_measurements": "This method missed its check: for six elements, differences between mean shifts were 0.32 V off, where 0.25 was allowed and predicting no change gives 0.44. That supports a large change's direction, and not its size. The other quantities are unchecked. No measured shift was compared for Ba. Measured with Gd alone, in other stacks: about −0.35 V from a cap of unknown dose, though +0.11 V without the gate's silicon overlayer (Caraveo-Frescas et al., Applied Physics Letters, 2012).", "limits": "There is no silicon channel, gate metal or fixed charge, and the layer was put at the interface by hand. The potentials have no explicit long-range electrostatics. PET-MAD's energies favour large dipoles more than r²SCAN's do, so it probably exaggerates differences between layers. The slab's free faces can set its gap. The melt's height is fixed by an assumed volume for each oxide, which the added thickness mostly repeats.", "note": "This is one small glass. Its step scatters from glass to glass by 0.6 to 1.2 V, depending on the layer, so only the mean of many is a prediction. A state's shares are of its weight inside VASP's PAW spheres, and another division would give other shares.", "zero_of_the_shifts": "The blank only adds HfO₂ to HfO₂, which should shift nothing, yet its vacuum step lies 0.26 ± 0.05 V from that of the stack with no layer, for an unknown cause. So the zero of these shifts is unsure by about that much, and those from the blank were mostly more negative than the measured ones.", "threshold_shift_of_all_cells_V": {"mean": -1.005, "standard_error": 0.079, "cells": 126, "mean_from_the_stack_with_no_layer": -0.74}, "r2SCAN": {"vacuum_step_hafnia_less_silica_eV": -1.527, "slab_gap_eV": 3.854, "highest_filled_state_shares": {"O": 0.94, "Si": 0.01, "Hf": 0.01, "Ba": 0.04, "Gd": 0.0}, "lowest_empty_state_shares": {"O": 0.26, "Si": 0.03, "Hf": 0.28, "Ba": 0.18, "Gd": 0.26}, "threshold_shift_V": -0.096, "largest_force_left_eV_per_angstrom": 0.244, "dopants": {"Ba": {"effective_coordination_number": 4.87, "oxygen_bond_angstrom": 2.666, "share_of_its_oxygens_on_Si": 0.67, "share_of_its_oxygens_on_Hf": 0.37}, "Gd": {"effective_coordination_number": 5.36, "oxygen_bond_angstrom": 2.288, "share_of_its_oxygens_on_Si": 0.3, "share_of_its_oxygens_on_Hf": 0.7}}, "Si_O_Si_bridges": 42, "oxygens_on_one_Si": 12, "O_O_bonds": 0}, "structure_from_the_learned_potentials": {"cell_angstrom": [10.5, 10.5, 30.0], "elements": "O Si O Si O O O Si Si Si Si O O O O O O O Si O O O O O O O O Si Si O O O Si Si Si Si O O O O O Si O Si Si O O Si O O O Si Si Si O O Si O O O O O O O O O O Si Si O O Si O O O O Hf O Hf O Hf O O O O O O O Hf O O O O Hf O Hf Hf Hf Hf Hf O O O O O O O O Hf Hf O O O O O O O O Hf Hf O O Hf O Hf O O Hf O Hf O Hf O O Hf O Hf O Hf Hf O Hf O O O O O Ba O Gd Ba O Ba Gd O Ba O O O Ba Ba", "tags": "11100011011101111000110011011101001011001111000111100000000100000100000112211211111112122112122122112222121111211122211212222222211211212212112211111111111111111", "positions_angstrom": [[7.579, 5.348, 12.634], [5.237, 2.409, 11.247], [6.346, 2.397, 10.046], [8.991, 2.382, 6.564], [5.299, 9.043, 7.464], [9.316, 6.219, 5.478], [9.608, 5.766, 16.436], [9.409, 1.726, 11.249], [4.609, 7.704, 8.046], [2.403, 3.266, 15.941], [7.21, 0.976, 13.085], [1.983, 10.431, 10.582], [9.418, 9.768, 7.826], [10.115, 3.108, 10.846], [7.127, 5.388, 10.036], [2.882, 7.117, 11.448], [4.131, 5.371, 9.773], [3.86, 3.095, 8.352], [1.38, 1.75, 6.923], [6.755, 5.609, 5.471], [2.61, 3.231, 17.579], [4.703, 7.88, 9.623], [10.026, 8.776, 5.477], [5.055, 3.831, 6.212], [5.381, 3.962, 11.741], [8.656, 1.054, 10.018], [8.08, 2.36, 7.918], [4.179, 6.774, 10.671], [0.386, 4.569, 10.655], [0.779, 8.896, 12.585], [10.437, 7.407, 7.676], [8.323, 2.071, 12.429], [5.292, 5.45, 6.144], [2.692, 6.386, 6.495], [2.789, 1.009, 9.679], [8.342, 5.941, 9.104], [5.421, 6.496, 11.728], [9.774, 5.539, 9.856], [0.071, 2.704, 6.837], [8.96, 0.892, 5.86], [1.776, 4.241, 9.818], [10.29, 4.377, 16.816], [0.642, 5.075, 12.153], [0.664, 9.735, 11.238], [9.948, 10.167, 6.328], [8.339, 5.241, 7.663], [8.464, 3.611, 5.645], [7.423, 1.58, 9.155], [2.141, 1.802, 15.349], [10.397, 0.594, 11.787], [5.698, 1.53, 12.559], [4.161, 2.634, 6.83], [5.199, 0.071, 7.978], [8.218, 5.172, 6.044], [0.951, 0.298, 6.325], [2.693, 2.35, 6.158], [10.4, 7.28, 6.045], [2.547, 5.174, 7.588], [3.906, 0.121, 8.957], [10.288, 8.857, 10.102], [8.208, 7.57, 8.945], [5.4, 6.366, 7.511], [3.919, 6.022, 5.461], [6.625, 0.3, 8.686], [1.715, 1.569, 8.487], [3.708, 1.98, 10.737], [4.995, 1.237, 6.852], [9.597, 8.398, 8.676], [3.162, 4.442, 8.916], [3.12, 7.67, 7.389], [1.366, 6.71, 5.644], [6.445, 5.226, 11.533], [7.103, 2.245, 17.393], [1.801, 9.695, 24.535], [1.802, 6.197, 24.539], [0.091, 6.203, 20.934], [4.154, 4.464, 20.468], [1.8, 2.694, 24.535], [6.259, 9.702, 18.736], [7.462, 0.63, 19.781], [3.786, 0.768, 20.434], [10.221, 1.145, 18.62], [9.621, 3.03, 16.265], [3.028, 6.006, 19.984], [5.012, 7.894, 18.841], [4.206, 4.447, 22.525], [5.417, 9.712, 16.771], [9.456, 4.453, 22.524], [2.952, 7.946, 24.11], [2.65, 9.676, 20.899], [7.938, 9.698, 17.536], [9.46, 7.945, 22.526], [10.15, 7.896, 18.666], [2.949, 0.945, 24.108], [6.727, 0.948, 22.722], [5.915, 8.068, 15.84], [0.366, 9.695, 23.005], [5.617, 6.197, 23.01], [3.646, 8.026, 20.359], [9.27, 7.753, 20.389], [9.453, 0.952, 22.523], [1.481, 4.447, 22.721], [9.493, 9.699, 24.473], [9.491, 2.699, 24.475], [2.393, 8.338, 18.668], [9.494, 6.197, 24.481], [5.203, 9.695, 20.74], [4.178, 7.405, 15.228], [0.888, 9.57, 18.587], [9.664, 4.494, 20.347], [6.731, 4.448, 22.719], [2.272, 0.665, 18.867], [0.227, 2.681, 20.803], [5.576, 4.458, 18.95], [4.203, 0.946, 22.525], [7.054, 6.196, 24.538], [4.244, 9.698, 24.483], [7.442, 10.032, 12.538], [6.524, 2.495, 19.249], [8.198, 0.947, 24.107], [0.272, 9.532, 16.644], [4.244, 6.194, 24.478], [8.203, 7.946, 24.109], [1.486, 7.946, 22.719], [2.949, 4.444, 24.109], [7.05, 2.699, 24.536], [6.734, 7.945, 22.721], [5.613, 2.698, 23.009], [7.052, 9.695, 24.536], [9.251, 1.093, 20.396], [10.197, 9.702, 20.598], [5.614, 9.696, 23.01], [5.429, 6.18, 20.939], [6.805, 6.903, 17.22], [0.364, 2.697, 23.006], [8.307, 5.839, 19.787], [8.201, 4.447, 24.109], [1.478, 0.946, 22.718], [1.437, 2.443, 18.979], [0.366, 6.198, 23.009], [5.36, 2.666, 20.949], [6.46, 6.428, 19.173], [4.208, 7.952, 22.528], [4.24, 2.696, 24.477], [3.697, 3.982, 15.333], [0.119, 4.192, 18.459], [8.255, 3.012, 20.189], [8.543, 7.924, 12.451], [2.886, 2.806, 20.317], [8.682, 1.062, 16.609], [2.977, 6.232, 17.32], [7.392, 1.208, 14.69], [5.113, 1.734, 15.912], [8.979, 7.881, 16.744], [7.423, 8.21, 19.79], [1.915, 9.873, 14.642], [7.686, 8.127, 14.937], [1.196, 4.441, 15.873], [5.079, 1.006, 18.832], [3.02, 5.652, 13.382], [9.359, 4.115, 13.782]]}, "structure_after_r2SCAN": {"cell_angstrom": [10.5, 10.5, 30.0], "elements": "O Si O Si O O O Si Si Si Si O O O O O O O Si O O O O O O O O Si Si O O O Si Si Si Si O O O O O Si O Si Si O O Si O O O Si Si Si O O Si O O O O O O O O O O Si Si O O Si O O O O Hf O Hf O Hf O O O O O O O Hf O O O O Hf O Hf Hf Hf Hf Hf O O O O O O O O Hf Hf O O O O O O O O Hf Hf O O Hf O Hf O O Hf O Hf O Hf O O Hf O Hf O Hf Hf O Hf O O O O O Ba O Gd Ba O Ba Gd O Ba O O O Ba Ba", "tags": "11100011011101111000110011011101001011001111000111100000000100000100000112211211111112122112122122112222121111211122211212222222211211212212112211111111111111111", "positions_angstrom": [[7.527, 5.275, 12.602], [5.2, 2.389, 11.183], [6.341, 2.397, 10.02], [8.991, 2.382, 6.564], [5.299, 9.043, 7.464], [9.316, 6.219, 5.478], [9.299, 5.489, 16.291], [9.405, 1.687, 11.225], [4.609, 7.704, 8.046], [2.098, 2.956, 15.893], [7.148, 0.828, 12.903], [1.969, 10.38, 10.568], [9.418, 9.768, 7.826], [10.086, 3.089, 10.838], [7.11, 5.391, 10.016], [2.85, 7.106, 11.468], [4.11, 5.383, 9.781], [3.86, 3.095, 8.352], [1.38, 1.75, 6.923], [6.755, 5.609, 5.471], [2.206, 2.98, 17.538], [4.684, 7.884, 9.625], [10.026, 8.776, 5.477], [5.055, 3.831, 6.212], [5.322, 3.94, 11.699], [8.68, 1.04, 9.97], [8.08, 2.36, 7.918], [4.151, 6.794, 10.684], [0.367, 4.544, 10.635], [0.707, 8.852, 12.606], [10.437, 7.407, 7.676], [8.278, 1.976, 12.385], [5.292, 5.45, 6.144], [2.692, 6.386, 6.495], [2.76, 0.972, 9.674], [8.342, 5.941, 9.104], [5.406, 6.485, 11.716], [9.766, 5.524, 9.844], [0.071, 2.704, 6.837], [8.96, 0.892, 5.86], [1.771, 4.229, 9.819], [9.93, 4.083, 16.694], [0.601, 5.045, 12.137], [0.653, 9.697, 11.26], [9.948, 10.167, 6.328], [8.339, 5.241, 7.663], [8.464, 3.611, 5.645], [7.429, 1.573, 9.143], [1.877, 1.492, 15.298], [10.412, 0.585, 11.77], [5.647, 1.481, 12.473], [4.161, 2.634, 6.83], [5.199, 0.071, 7.978], [8.218, 5.172, 6.044], [0.951, 0.298, 6.325], [2.693, 2.35, 6.158], [10.4, 7.28, 6.045], [2.547, 5.174, 7.588], [3.906, 0.121, 8.957], [10.283, 8.83, 10.104], [8.208, 7.57, 8.945], [5.4, 6.366, 7.511], [3.919, 6.022, 5.461], [6.625, 0.3, 8.686], [1.715, 1.569, 8.487], [3.661, 1.973, 10.72], [4.995, 1.237, 6.852], [9.597, 8.398, 8.676], [3.162, 4.442, 8.916], [3.12, 7.67, 7.389], [1.366, 6.71, 5.644], [6.402, 5.2, 11.495], [6.669, 1.855, 17.2], [1.224, 9.357, 24.299], [1.225, 5.859, 24.304], [-0.47, 5.865, 20.728], [3.649, 4.124, 20.229], [1.222, 2.357, 24.3], [5.757, 9.385, 18.502], [6.94, 0.291, 19.571], [3.276, 0.451, 20.192], [9.76, 0.817, 18.498], [9.223, 2.754, 16.16], [2.529, 5.684, 19.788], [4.531, 7.559, 18.609], [3.629, 4.11, 22.29], [4.908, 9.412, 16.521], [8.879, 4.115, 22.289], [2.375, 7.608, 23.875], [2.056, 9.325, 20.539], [7.405, 9.343, 17.319], [8.882, 7.607, 22.29], [9.703, 7.628, 18.536], [2.371, 0.608, 23.872], [6.15, 0.61, 22.486], [5.562, 7.79, 15.633], [-0.211, 9.357, 22.77], [5.04, 5.859, 22.774], [3.143, 7.685, 20.098], [8.739, 7.426, 20.184], [8.876, 0.614, 22.287], [0.904, 4.11, 22.485], [8.915, 9.361, 24.238], [8.913, 2.362, 24.24], [1.96, 7.997, 18.356], [8.917, 5.859, 24.246], [4.633, 9.35, 20.523], [3.847, 7.083, 15.009], [0.491, 9.252, 18.548], [9.114, 4.166, 20.144], [6.154, 4.11, 22.484], [1.812, 0.404, 18.636], [-0.323, 2.364, 20.612], [5.084, 4.132, 18.726], [3.625, 0.609, 22.29], [6.476, 5.859, 24.303], [3.666, 9.36, 24.248], [7.359, 9.964, 12.163], [6.01, 2.158, 19.004], [7.621, 0.61, 23.872], [-0.172, 9.299, 16.577], [3.666, 5.857, 24.243], [7.625, 7.608, 23.874], [0.909, 7.608, 22.484], [2.372, 4.107, 23.874], [6.473, 2.361, 24.301], [6.156, 7.608, 22.486], [5.036, 2.36, 22.774], [6.475, 9.358, 24.3], [8.711, 0.776, 20.196], [9.682, 9.385, 20.47], [5.037, 9.358, 22.775], [4.92, 5.834, 20.706], [6.372, 6.58, 17.004], [-0.214, 2.36, 22.771], [7.813, 5.523, 19.515], [7.623, 4.11, 23.873], [0.9, 0.608, 22.483], [0.946, 2.149, 18.842], [-0.212, 5.86, 22.774], [4.828, 2.328, 20.713], [5.971, 6.104, 18.94], [3.631, 7.615, 22.293], [3.663, 2.359, 24.242], [3.383, 3.704, 15.286], [-0.32, 3.888, 18.336], [7.725, 2.678, 19.957], [8.45, 7.853, 12.349], [2.355, 2.462, 20.195], [8.386, 0.699, 16.444], [2.658, 5.881, 17.094], [7.229, 0.854, 14.517], [4.864, 1.457, 15.516], [8.624, 7.615, 16.551], [6.903, 7.883, 19.58], [1.806, 9.473, 14.829], [7.317, 7.924, 14.727], [0.855, 4.097, 15.78], [4.575, 0.672, 18.628], [2.987, 5.309, 13.18], [9.301, 4.01, 13.691]]}, "run_times": ["melt and quench of 2 cells with the learned potential PET-MAD, 64 runs (161 atoms): 1,948 to 7,378 s each on 4 vCPUs (AMD EPYC, Intel Xeon).", "r²SCAN relaxation in VASP, 126 runs (161 atoms): 1,208 to 7,001 s each on 16 vCPUs (AMD EPYC, Intel Xeon).", "HSE06 single point in VASP, 4 runs (161 atoms): 1,937 to 2,268 s each on 16 vCPUs (AMD EPYC)."]}